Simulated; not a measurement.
{"formula": "MgSe", "space_group": "Fm-3m", "property": "point defect", "of": {"defect": "Tb on Mg's site"}, "method": {"name": "r²SCAN supercell at one k-point, searched from several starting structures in PBEsol, corrected for its size, and set against HSE06's band edges, with the 4f electrons of Tb held in the core, as many as Tb³⁺ has", "program": "VASP 6.6.1, with our DFT code for the band edges and the permittivity, and pydefect 0.10.1 for the correction", "known_error": "This sort of defect wasn't checked systematically, but donors' levels deeper than 0.1 eV were 0.4 eV from measured ones on average, and anion vacancies' 0.6 eV; any level at which the 4f shell of Tb gains or loses an electron is missing, and so is any charge that needs one; formation energies were 0.5 eV off for Schottky and Frenkel pairs, nearly all in halides, and a like calculation of neutral oxygen vacancies was 0.8 eV off."}, "notes": ["Charges from +1 to −1 were calculated, in a supercell of 54 atoms whose images lie 11.6 Å apart. There, at one mean-value k-point, away from Γ, VASP relaxed seven defect structures with PBEsol, and then, with r²SCAN, the best at each charge that the defect held. A relaxation stops, often at its first step in the second functional, once it is predicted to gain under 4 meV more in the first or 8 meV in the second, and that gain is counted. One that runs out of steps may have up to 50 meV left. The size correction (after Kumagai and Oba) uses a static permittivity of 17.2.", "Aligned by the mean electrostatic potential, HSE06's valence-band top lies 0.32 eV below r²SCAN's, and its conduction-band bottom 0.11 eV below r²SCAN's, whose gap is 2.44 eV with the supercell's settings. Unless it is said below, a deep level stays put while those edges move, so its depth changes by that edge's shift.", "The remaining notes are on the crystal's structure and ground state.", "A real form can lie above another if it is made at high pressure or temperature. DFT can also misrank two forms, as r²SCAN puts rutile above anatase, and hcp Co above bcc.", "The gap in r²SCAN is typically 20 to 30% too narrow, by our tests."], "caution": "Some of these results are doubtful; see the notes after them.", "values": {"host_band_gap_eV": 2.66, "stable_charges": [1, 0], "further_charges_may_be_stable": true, "transition_levels": [{"charges": "+1/0", "above_valence_band_eV": 2.64, "below_conduction_band_eV": 0.01, "kind": "shallow donor"}], "formation_energy_with_fermi_level_at_valence_band_top_eV": {"+1": -1.99, "0": 0.65}, "formation_energy_with_fermi_level_in_mid_gap_eV": -0.67, "growth_for_these_energies": {"favours_the_defect": "most", "chemical_potentials_from_elements_at_0_K_eV": {"Tb": -1.26, "Mg": 0.0}, "in_equilibrium_with": ["elemental Mg", "solid Tb₅Se₆ from Alexandria"]}}, "structure": {"cell": {"a": 5.473}, "sites": [["Mg", "4a", 0, 0, 0], ["Se", "4b", 0.5, 0.5, 0.5]], "relaxed_in": "r²SCAN", "starting_structure": "a measured one from the Crystallography Open Database"}, "ground_state": {"method": "r²SCAN", "program": "our DFT code", "energy_above_hull_meV_per_atom": 11, "magnetic_order": "none"}, "notes_on_the_results": {"notes": ["The level (+1/0) is shallow: no deeper state of its electron was found by a search that began in PBEsol, and a hydrogen-like model with a calculated band mass of 0.3 free-electron masses binds it by roughly 0.014 eV.", "At a charge of +1, it has 6 Se at 2.81 Å, where Mg had 6 Se at 2.74 Å.", "The 4f electrons of Tb are held in the core, so any band edge, level or trapping that they would bring is left out. At a charge of −1 the extra electrons spread widely from each of the search's usual starting structures that settled in PBEsol, whose conduction band lies too low. So three distorted starting structures were relaxed again at a k-point where that band lies 0.22 eV higher. None gave a settled structure with those electrons localised in the gap. A DX centre isn't ruled out.", "With the Fermi level less than 1.99 eV above the valence-band top its energy is below zero, so it would form until it had pushed the Fermi level back.", "Only the nearest neighbours are listed, so longer bonds may be left out. HSE06 often makes so wide a gap too narrow, by a few tenths of an eV or, in the widest, by over 2 eV, so levels may lie further from one edge or both than is given, and one just inside the true gap may be missed. The edges' error also passes into the formation energies of charged states, and of those with a shallow or localised carrier.", "The remaining notes are on the crystal's structure and ground state.", "The crystal lies 11 meV per atom above another structure of this formula, one from the Materials Project in space group P6_3mc."]}, "run_times": {"this_property": ["Our DFT code, r²SCAN single point (2 atoms, 6×6×6 k-mesh): 4 s on 4 vCPUs (AMD EPYC).", "Our DFT code, HSE06 single point with band energies (2 atoms, 6×6×6 k-mesh, bands at 1 k-point): 6 s on 16 vCPUs (AMD EPYC).", "Our DFT code, r²SCAN single point with band energies (2 atoms, 432 k-points, bands at 4 k-points): 6 s on 4 vCPUs (AMD EPYC).", "Our DFT code, r²SCAN DFPT Γ-point phonons, permittivity and Born charges with their ground state (2 atoms, 6×6×6 k-mesh, further k-points of its own for the field's response): 9 s on 4 vCPUs (Intel Xeon).", "pydefect, finite-size charge corrections, 7 runs: 3 s each on 4 vCPUs (AMD EPYC), summing to 21 s.", "Its runs, timed or not, include those on the perfect crystal, and any on an element, but not those behind its hull of competing phases."]}}